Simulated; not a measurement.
{"formula": "Nb9O21(PO4)", "space_group": "C2", "property": "band gap", "method": {"name": "HSE06, without phonons or spin–orbit coupling, but for the values that name the coupling", "program": "dft", "known_error": "In our tests on 25 oxides of early transition metals to which it gave 2 to 4 eV, HSE06 missed the measured gap, mostly an edge of absorption, by 0.4 eV on average, and was usually too wide."}, "notes": ["HSE06's band edges were sought on its k-mesh, at points where the ground state's bands lie at or near their edges, and where its own levels pointed to a narrower gap. So a place that symmetry doesn't fix is usually taken from those bands, and is only rough.", "Coordinates of k are in the reciprocal axes of the conventional cell."], "values": {"band_gap_eV": 3.71, "gap_type": "indirect", "valence_top_at": "near k = (0, 0.5, 0.48)", "conduction_bottom_at": "near k = (1, 0.25, 0)", "least_direct_gap_eV": 3.89, "least_direct_gap_at": "near k = (1, 0.42, 0)", "band_gap_with_spin_orbit_eV": 3.7}, "structure": {"cell": {"a": 22.137, "b": 3.833, "c": 15.653, "beta": 135}, "sites": [["Nb", "2a", 0, 0, 0], ["Nb", "4c", 0.1091, 0.9504, 0.891], ["Nb", "4c", 0.1134, 0.9526, 0.4427], ["Nb", "4c", 0.1707, 0.4612, 0.7841], ["Nb", "4c", 0.2182, 0.9632, 0.3273], ["P", "2b", 0, 0.207, 0.5], ["O", "2a", 0, 0.4699, 0], ["O", "4c", 0.0108, 0.9468, 0.2911], ["O", "4c", 0.0505, 0.4257, 0.6156], ["O", "4c", 0.0529, 0.9592, 0.9369], ["O", "4c", 0.065, 0.9882, 0.5145], ["O", "4c", 0.1126, 0.4483, 0.8609], ["O", "4c", 0.116, 0.9632, 0.1689], ["O", "4c", 0.1447, 0.4664, 0.4894], ["O", "4c", 0.1554, 0.9476, 0.8001], ["O", "4c", 0.1755, 0.9743, 0.3957], ["O", "4c", 0.2196, 0.4667, 0.7304], ["O", "4c", 0.2201, 0.9391, 0.0447], ["O", "4c", 0.2482, 0.9657, 0.6356]], "relaxed_in": "r²SCAN", "starting_structure": "a calculated one from the Materials Project"}, "ground_state": {"method": "r²SCAN", "program": "dft", "energy_above_hull_meV_per_atom": 0, "band_gap_eV": 2.72, "magnetic_order": "none"}, "notes_on_the_results": {"notes": ["The gap with spin–orbit coupling is HSE06's, less the 0.01 eV that the coupling takes from the gap in r²SCAN on this structure."]}, "run_times": {"this_property": ["HSE06 single point with band energies (35 atoms, 24 k-points, bands at 5 k-points): 49 s on 32 vCPUs (AMD EPYC).", "r²SCAN+SOC single point with band energies (35 atoms, 24 k-points, with a search for the band edges over many further k-points): 2.6 min on 16 vCPUs (AMD EPYC).", "Together these used 68 vCPU-minutes.", "Of these, the runs added for a study of the band edges with spin–orbit coupling (methods run: r²SCAN+SOC) used 42 vCPU-minutes.", "A calculation may also rest on runs that weren't added for it."]}}